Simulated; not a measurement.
{"formula": "Ba4Ta2O9", "space_group": "P6_3/m", "property": "point defect", "of": {"defect": "F on O's site", "site": ["O", "6h", 0.4738, 0.046, 0.25]}, "method": {"name": "HSE06 supercell at one k-point, with the atoms held where r²SCAN left them after a search in PBEsol, and corrected for its size", "program": "VASP 6.6.1, with our DFT code for the band gap and the permittivities, and pydefect 0.10.1 for the correction", "known_error": "Twenty donors' levels were 0.13 eV from measured ones on average, but the eight deeper than 0.1 eV were 0.3 off and the worst 1.2."}, "notes": ["Charges from +1 to −1 were calculated, in a supercell of 90 atoms whose images lie 10.6 Å apart. There, at one mean-value k-point, away from Γ, VASP relaxed eleven defect structures with PBEsol, and then, with r²SCAN, the best at each charge that the defect held. A relaxation stops, often at its first step in the second functional, once it is predicted to gain under 4 meV more in the first or 8 meV in the second, and that gain is counted. One that runs out of steps may have up to 50 meV left. The size correction (after Kumagai and Oba) uses a static permittivity of 13.6 to 18.7 by axis. Of two sites it is on the one that is lowest at a charge of +1, by 0.03 eV in PBEsol. Its other charges were started only there, and on another site its levels may differ.", "VASP then ran HSE06 on four of the defect's structures and on the perfect cell, with the atoms held. Those are the states that were stable in r²SCAN or might become so, and the hybrid hasn't tested any other charge. The valence-band top is the perfect cell's highest level, moved by r²SCAN's step from its k-point to the true top, and the gap of 5.6 eV is HSE06's by our DFT code. These values leave out spin–orbit coupling, which hardly changes the ground state's gap.", "Only the nearest neighbours are listed, so longer bonds may be left out.", "The remaining notes are on the crystal's structure and ground state.", "In a wide-gap oxide of Ti, V, Nb, Ta, Mo or W, the gap in r²SCAN is typically 0 to 15% below the measured edge of absorption, by our tests."], "caution": "Some of these results are doubtful; see the notes after them.", "values": {"host_band_gap_eV": 5.59, "stable_charges": [1, 0, -1], "transition_levels": [{"charges": "+1/0", "above_valence_band_eV": 4.94, "below_conduction_band_eV": 0.65}, {"charges": "0/-1", "above_valence_band_eV": 5.06, "below_conduction_band_eV": 0.53}]}, "structure": {"cell": {"a": 6.095, "c": 16.528}, "sites": [["Ba", "2a", 0, 0, 0.25], ["Ba", "2b", 0, 0, 0], ["Ba", "4f", "1/3", "2/3", 0.1336], ["Ta", "4f", "1/3", "2/3", 0.6596], ["O", "6h", 0.4738, 0.046, 0.25], ["O", "12i", 0.1089, 0.3562, 0.6084]], "relaxed_in": "r²SCAN", "starting_structure": "a calculated one from the Materials Project"}, "ground_state": {"method": "r²SCAN", "program": "our DFT code", "energy_above_hull_meV_per_atom": 0, "magnetic_order": "none"}, "notes_on_the_results": {"notes": ["As the Fermi level rises through the gap, the defect's charge goes from +1 to 0, then −1. (+1/0) lies 4.94 eV above the valence-band top and 0.65 eV below the conduction-band bottom. (0/−1) lies 5.06 eV above the valence-band top and 0.53 eV below the conduction-band bottom.", "Counting from the valence-band top, the study from r²SCAN's energies, in the same gap, has (+1/0) at 4.43 eV; (0/−1) unsettled at 5.34 eV. That study's energy at a charge of 0 isn't plain r²SCAN's, whose self-interaction tends to spread a carrier. The trapped electron's energy is taken from its orbital, as calculated in the same structure without that carrier.", "At a charge of +1, it has 2 Ta at 2.41 Å, 3 Ba at 2.75 to 2.78 Å and 6 O at 2.75 to 2.88 Å, where O had 2 Ta at 2.15 Å, 6 O at 2.68 to 2.89 Å and 3 Ba at 2.76 to 2.79 Å. At a charge of 0, with one unpaired electron and 74% of the atoms' spin on two Ta, it has 2 Ta at 2.51 Å, 3 Ba at 2.65 Å and 5 O at 2.81 to 3.06 Å, where O had 2 Ta at 2.15 Å, 3 Ba at 2.76 to 2.79 Å and 4 O at 2.80 to 2.89 Å, and lies 0.5 Å off the site. At a charge of −1, it has 2 Ta at 2.38 to 2.86 Å, 3 Ba at 2.58 to 2.70 Å and 4 O at 2.69 to 2.88 Å, where O had 2 Ta at 2.15 Å, 3 Ba at 2.76 to 2.79 Å and 4 O at 2.80 to 2.89 Å, and lies 0.5 Å off the site.", "With self-interaction taken out, the study in r²SCAN traps an electron 1.16 eV from the conduction-band bottom, at a charge of 0. Methods can differ by half an eV or more on such a carrier, even on one structure.", "The charge 0 is stable by only 0.06 eV, which is within this method's error, so it may not be stable at all. In the study in r²SCAN, the last electron at a charge of −1 is bound hardly more deeply, if at all, than one that traps itself in the perfect crystal, which gains 0.61 eV with its self-interaction avoided. So it may belong or pass to the host, and that charge may not be stable. In such a compound of Ta, HSE06's gap may be too wide as well as too narrow, and the levels' depths err with it.", "The remaining notes are on the crystal's structure and ground state.", "The crystal's relaxation began in space group P2_1/c with 60 atoms in the primitive cell, and ended within 0.03 Å of the higher symmetry of space group P6_3/m."]}, "run_times": {"this_property": ["Our DFT code, HSE06 single point with band energies (30 atoms, 18 k-points, bands at 1 k-point): 2.2 min on 16 vCPUs (AMD EPYC).", "Our DFT code, r²SCAN single point with band energies (30 atoms, 50 k-points, bands at 4 k-points): 20 s on 4 vCPUs (AMD EPYC).", "Our DFT code, r²SCAN DFPT Γ-point phonons, permittivity and Born charges with their ground state (30 atoms, 32 k-points, further k-points of its own for the field's response): 2.1 min on 16 vCPUs (AMD EPYC).", "pydefect, finite-size charge corrections, 18 runs: 2 to 4 s each on 4 vCPUs (AMD EPYC), summing to 52 s.", "Its runs, timed or not, include those on the perfect crystal, and the semilocal search for the defect's structures."]}}